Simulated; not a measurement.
{"formula": "Ca2Ni6P5", "space_group": "I4/mmm", "property": "relaxed structure and formation energy", "method": {"name": "r²SCAN", "program": "dft", "known_error": "On compounds other than oxides and halides in our tests, it missed measured formation enthalpies by 0.06 eV per atom and volumes by 1.6% on average. Its competing phases and elements may have used any of our builds. Put on one zero, their energies agreed within 0.13 meV per atom in nine of ten, but about one magnetic run in fifty ended in another state."}, "notes": ["A learned potential took the relaxation's first steps, and DFT finished it. No distortion of lower symmetry was looked for, except any that an order of spins or orbitals brings, so the crystal may be unstable against one.", "The hull is built from a list of measured and predicted phases of these elements, in the same method. Most of those were relaxed by a learned potential and then loosely by DFT, which in a few left the potential's cell as it was.", "In our tests the cohesive energies of 22 transition metals missed by 0.4 eV per atom on average, and a compound carries its elements' errors in proportion.", "The states at the Fermi level are averaged over about 0.1 eV.", "A label such as Ni1 counts that element's sites, in the structure's order.", "The formation energy is relative to fcc Ca, ferromagnetic fcc Ni and black P (measured enthalpies usually start from red P or else from white P, which lies higher).", "Our list of phases has no other structure of this formula, so none was compared."], "structure": {"cell": {"a": 3.846, "c": 23.719}, "sites": [["Ca", "4e", 0, 0, 0.1519], ["Ni", "4d", 0, 0.5, 0.25], ["Ni", "8g", 0, 0.5, 0.0533], ["P", "2a", 0, 0, 0], ["P", "4e", 0, 0, 0.3002], ["P", "4e", 0, 0, 0.3978]], "relaxed_in": "r²SCAN", "before_relaxation": {"source": "a calculated one, made by putting other elements into a structure from the Materials Project or the Crystallography Open Database and relaxing it with the learned potential PET-OMat", "space_group": "I4/mmm", "cell": {"a": 3.864, "c": 23.905}, "sites": [["Ca", "4e", 0, 0, 0.1516], ["Ni", "4d", 0, 0.5, 0.25], ["Ni", "8g", 0, 0.5, 0.0532], ["P", "2a", 0, 0, 0], ["P", "4e", 0, 0, 0.3006], ["P", "4e", 0, 0, 0.3975]]}}, "values": {"formation_energy_eV_per_atom": -0.823, "energy_above_hull_meV_per_atom": 16, "cohesive_energy_eV_per_atom": 4.59, "band_gap_eV": 0.0, "states_at_fermi_level_per_eV_per_atom": 0.53, "unenhanced_sommerfeld_coefficient_mJ_per_K2_per_mol_of_atoms": 1.24, "density_g_per_cm3": 5.56, "volume_Å3_per_atom": 13.49, "magnetic_order": "none", "dimensions_of_bonding": 3, "is_polar": false, "nearest_neighbours_Å": {"Ni–P": 2.25, "Ca–P": 2.95}, "neighbours": {"Ca": "8 P (4 at 2.95 and 4 at 2.96 Å) [2 more P at 3.52 to 3.60 Å]", "Ni1": "4 P at 2.26 Å and 4 Ni at 2.72 Å [NiP₄ tetrahedron, angles 106 to 117°]", "Ni2": "4 P (2 at 2.25 and 2 at 2.30 Å) and 5 Ni (1 at 2.53 and 4 at 2.72 Å) [NiP₄ tetrahedron, angles 106 to 118°]", "P1": "8 Ni at 2.30 Å", "P2": "4 Ni at 2.26 Å, 1 P at 2.32 Å and 4 Ca at 2.95 Å", "P3": "4 Ni at 2.25 Å, 1 P at 2.32 Å and 4 Ca at 2.96 Å"}, "shortest_distances_of_other_pairs_Å": {"Ca–Ni": 3.02, "Ca–Ca": 3.85}, "lowest_mixture_of_other_formulas": [{"formula": "CaNi2P2", "space_group": "I4/mmm", "share_of_atoms": 0.538, "formation_energy_eV_per_atom": -0.927, "structure_is_from": "the Materials Project"}, {"formula": "CaNi5P3", "space_group": "Cmcm", "share_of_atoms": 0.415, "formation_energy_eV_per_atom": -0.77, "structure_is_by_analogy": true}, {"formula": "NiP2", "space_group": "Pnnm", "share_of_atoms": 0.046, "formation_energy_eV_per_atom": -0.436, "structure_is_by_analogy": true}], "energy_above_that_mixture_meV_per_atom": 16}, "notes_on_the_results": {"notes": ["Through its 8 P, Ca shares faces with 4 Ca, edges with 4 Ca and 8 Ni, and corners with 16 Ni. Through its 4 P, Ni1 shares edges with 4 Ca and 4 Ni, and corners with 8 Ca and 4 Ni (Ni–P–Ni 117°). Through its 4 P, Ni2 shares edges with 2 Ca and 5 Ni, and corners with 4 Ca and 10 Ni (Ni–P–Ni 108 to 180°).", "The relaxed crystal is itself among the listed phases, one from OQMD.", "No lower state came from starting with parallel or opposed spins."]}, "run_times": {"relaxation_and_ground_state": ["The learned potential PET-OMat, first guess at the structure, which DFT may not use (13 atoms): 9 s on 4 vCPUs (AMD EPYC).", "r²SCAN single point, 8 runs (13 atoms): from 8 s (49 k-points, spin-polarised) to 23 s (243 k-points, spin-polarised, light settings) on 4 vCPUs, summing to 2.1 min.", "r²SCAN single point, 3 runs (13 atoms, 243 k-points, spin-polarised, light settings): 6 to 12 s each on 16 vCPUs, summing to 26 s.", "r²SCAN relaxation (13 atoms, 200 k-points, 5 steps): 38 s on 4 vCPUs (Intel Xeon Platinum 8259CL).", "r²SCAN single point with band energies (13 atoms, 256 k-points, bands at 119 k-points): 16 s on 4 vCPUs (AMD EPYC 9R45).", "Together these used 20 vCPU-minutes."]}}